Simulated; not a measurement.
{"formula": "TaV3Ga2C2", "space_group": "P3m1", "property": "Bader charges", "method": {"name": "r²SCAN, with Bader's analysis of the density", "program": "our DFT code", "known_error": "In our tests on over 100 crystals, our DFT code's and VASP's mean charges of an element differed by 0.01 e in the median, and by about 0.3 e at most, in perchlorates, where our DFT code's match a calculation with all the electrons."}, "notes": ["Sites are numbered by element in the order of the structure's list, and are given only where an element's atoms differ by 0.05 e or more.", "A Bader charge is not an oxidation state: in a salt it's usually smaller, and in an alloy it also counts how the atoms share the space.", "Our own script averages the atoms' charges, and gives any maximum of the density on a bond between two like atoms of a non-metal or metalloid to those atoms.", "Electrons between the atoms, as in an electride, count as an atom's unless the density has a maximum there.", "The values leave out spin–orbit coupling."], "caution": "The crystal's structure or ground state is in some doubt; see the notes after the results.", "structure": {"cell": {"a": 2.979, "c": 12.955}, "sites": [["Ta", "1a", 0, 0, 0], ["V", "1a", 0, 0, 0.3316], ["V", "1b", "1/3", "2/3", 0.4969], ["V", "1b", "1/3", "2/3", 0.8177], ["Ga", "1a", 0, 0, 0.6572], ["Ga", "1b", "1/3", "2/3", 0.1724], ["C", "1c", "2/3", "1/3", 0.4143], ["C", "1c", "2/3", "1/3", 0.8985]], "relaxed_in": "r²SCAN", "starting_structure": "a calculated one, made by putting other elements into a structure from the Materials Project or the Crystallography Open Database and relaxing it with the learned potential PET-OMat"}, "values": {"mean_charges_e": {"Ta": 1.24, "V": 1.24, "Ga": -0.64, "C": -1.84}, "charges_of_unlike_sites_e": {"C1": -1.81, "C2": -1.87}, "mean_basin_volumes_Å3": {"Ta": 13.4, "V": 9.5, "Ga": 18.1, "C": 10.7}}, "ground_state": {"method": "r²SCAN", "program": "our DFT code", "energy_above_hull_meV_per_atom": 19, "magnetic_order": "ferromagnetic", "kind_of_order_is_decided_in_this_method": false}, "notes_on_the_results": {"notes": ["The remaining notes are on the crystal's structure and ground state.", "The magnetic order is undecided, since the lowest states are too close to rank with confidence. DFT often gives a metal weak moments that the real one lacks, so this one's may not be real."]}, "run_times": {"this_property": ["Our DFT code, r²SCAN single point with Bader charges (8 atoms, 1,156 k-points, spin-polarised): 46 s on 16 vCPUs (AMD EPYC)."]}}